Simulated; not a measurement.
{"formula": "HfNbRu2", "space_group": "Pmma", "property": "electric field gradients and quadrupole couplings", "method": {"name": "r²SCAN", "program": "dft", "known_error": "In our tests on 74 crystals, none a known magnet or with a U, 83 quadrupole couplings lay typically 10% from the measured ones, but small ones can be far off, and in four salts with nearly degenerate d orbitals Fe's Mössbauer splittings were mostly 1.6 to 3 times too large."}, "notes": ["The gradients are for atoms at rest. Vzz is the tensor's principal value of largest size. A coupling is the size of eQVzz/h, for the isotope's tabulated quadrupole moment Q (Stone, IAEA, INDC(NDS)-0833, 2021). A site's number counts its element's sites in the structure's order.", "Spin–orbit coupling is left out, which can move the gradients at and beside Hf. In our tests it moved some heavy elements' by next to nothing, and Bi's in Bi₂Se₃ by over half.", "The gradients are those of the magnetic state, whose order, uneven filling of the orbitals or slight distortion can give a site a gradient or an asymmetry that the structure's symmetry forbids. Where it makes a site's atoms differ, the largest is given. An NQR line leaves out the hyperfine field of that order, which would split it."], "caution": "Some of these results are doubtful; see the notes after them.", "structure": {"cell": {"a": 4.513, "b": 3.196, "c": 9.038}, "sites": [["Hf", "2e", 0.25, 0, 0.1277], ["Nb", "2e", 0.25, 0, 0.6187], ["Ru", "2f", 0.25, 0.5, 0.3745], ["Ru", "2f", 0.25, 0.5, 0.8714]], "relaxed_in": "r²SCAN", "starting_structure": "a calculated one from the Alexandria database"}, "values": {"sites": {"Hf": {"Vzz_1e21_V_per_m2": -1.29, "asymmetry": 0.5, "isotope": "177Hf", "quadrupole_coupling_size_MHz": 105, "highest_NQR_line_MHz": 21.9}, "Nb": {"Vzz_1e21_V_per_m2": -0.43, "asymmetry": 0.93, "Vzz_axis": "along c", "isotope": "93Nb", "quadrupole_coupling_size_MHz": 3.36, "highest_NQR_line_MHz": 0.519}, "Ru1": {"Vzz_1e21_V_per_m2": -1.59, "asymmetry": 0.08, "isotope": "101Ru", "quadrupole_coupling_size_MHz": 17.7, "highest_NQR_line_MHz": 5.31}, "Ru2": {"Vzz_1e21_V_per_m2": 1.08, "asymmetry": 0.48, "isotope": "101Ru", "quadrupole_coupling_size_MHz": 12.0, "highest_NQR_line_MHz": 3.45}}}, "ground_state": {"method": "r²SCAN", "program": "dft", "energy_above_hull_meV_per_atom": 52, "magnetic_order": "ferromagnetic", "kind_of_order_is_decided_in_this_method": false}, "notes_on_the_results": {"notes": ["By Löwdin's projections, Nb's d orbitals hold 4.11 electrons, and dxy + dx²−y² − (dxz + dyz)/2 − dz² is −0.01, with z along the axis of Vzz. These counts move charge from anions to cations, so they compare only between sites with like neighbours, and to about 0.03 electron. A positive imbalance makes Vzz more positive, but uneven p orbitals, which aren't counted, often outweigh it.", "At Hf, Ru1 and Ru2, a coarser mesh of k-points may change the gradient by up to a quarter, or by 0.04 × 10²¹ V/m² where it is small.", "Where the asymmetry is near 1, Vzz's sign and axis say little.", "The remaining notes are on the crystal's structure and ground state.", "The magnetic order is undecided, since the lowest states are too close to rank with confidence. DFT often gives a metal weak moments that the real one lacks, so this one's may not be real."]}, "run_times": {"this_property": ["r²SCAN single point with electric field gradients, 2 runs (8 atoms, spin-polarised): 84 s (1,400 k-points) and 2.4 min (3,080 k-points) on 16 vCPUs (Intel Xeon).", "r²SCAN single point (8 atoms, 640 k-points, spin-polarised): 64 s on 16 vCPUs (Intel Xeon).", "Together these used 78 vCPU-minutes."]}}